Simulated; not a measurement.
{"formula": "CaZr2Pd9", "space_group": "P4/mmm", "property": "plasma frequency and Fermi velocity", "method": {"name": "r²SCAN", "program": "The DFT code and BoltzTraP2 26.3.1", "known_error": "In our tests on 28 metals, its plasma frequencies missed the measured ones by 13% in the median and were mostly too high, most of all in the magnets Fe and FeSn, at 1.7 and 2.6 times the measured."}, "notes": ["BoltzTraP2 interpolated the bands from 270 irreducible k-points. The sums over the Fermi surface are at 300 K, without spin–orbit coupling. The plasma frequency is Drude's, unscreened. All electrons are taken to have one mean free path λ, which isn't calculated. Correlations that make electrons heavier are left out."], "values": {"plasma_frequency_eV": 3.6, "rms_fermi_velocity_1e5_m_per_s": 5.6, "resistivity_times_mean_free_path_1e-16_ohm_m2": 22.9, "lowest_plasma_frequency_eV": 3.52, "highest_plasma_frequency_eV": 3.63, "resistivity_times_mean_free_path_along_best_axis_1e-16_ohm_m2": 21.7, "resistivity_times_mean_free_path_along_worst_axis_1e-16_ohm_m2": 25.8}, "structure": {"cell": {"a": 4.024, "c": 12.115}, "sites": [["Ca", "1a", 0, 0, 0], ["Zr", "2g", 0, 0, 0.3321], ["Pd", "1c", 0.5, 0.5, 0], ["Pd", "2e", 0, 0.5, 0.5], ["Pd", "2h", 0.5, 0.5, 0.3384], ["Pd", "4i", 0, 0.5, 0.1767]], "relaxed_in": "r²SCAN", "starting_structure": "a calculated one from the Alexandria database"}, "ground_state": {"method": "r²SCAN", "program": "dft", "energy_above_hull_meV_per_atom": 0, "magnetic_order": "none"}, "notes_on_the_results": {"notes": ["The plasma frequency is 3.63 eV in the ab plane and 3.52 along c, with a root mean square of 3.60. On their own k-mesh, these sums have 0.26 states per eV and atom at the Fermi level.", "The resistivity times λ is 21.7 × 10⁻¹⁶ Ω m² in the ab plane and 25.8 along c, with a harmonic mean of 22.9."]}, "run_times": {"this_property": ["r²SCAN single point with band energies (12 atoms, 256 k-points, bands at 50 k-points): 35 s on 4 vCPUs (Intel Xeon).", "r²SCAN single point with band energies, 4 runs (12 atoms, 256 k-points): from 11 s (bands at 115 k-points) to 29 s (bands at 320 k-points) on 16 vCPUs (AMD EPYC), summing to 76 s.", "BoltzTraP2, band interpolation and Boltzmann transport, 3 runs (12 atoms, 7 bands): from 6 s (50 irreducible k-points) to 7 s (270 irreducible k-points) on 4 vCPUs (AMD EPYC), summing to 20 s.", "Together these used 24 vCPU-minutes."]}}